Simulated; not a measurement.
{"formula": "MnNiIrGa", "space_group": "I-4m2", "property": "magnetic ground state among collinear orders", "method": {"name": "r²SCAN", "program": "dft", "known_error": "On metals of V to Ni other than oxides and halides in our tests, it told rightly whether a magnet has a net moment or is an antiferromagnet in 82 of 96, made strong magnets' net moments 14% too large on average, and gave moments to 13 of 22 that have no magnetic order. Its competing phases and elements may have used any of our builds. Put on one zero, their energies agreed within 0.13 meV per atom in nine of ten, but about one magnetic run in fifty ended in another state."}, "notes": ["The moments are spins alone, and a site's is that within a sphere whose radius is about 0.4 of its atom's shortest bond.", "The values with spin–orbit coupling rest on a further run, with no atom moved and the spins started along c. All the others leave it out.", "Plain r²SCAN's moments in the antiferromagnetic metals that we tested were about right where the measured ones are large, but 1 to 2 μB too high where those are about 2 μB or less. Plain r²SCAN also gives moments, small or large, to many metals that have no magnetic order."], "caution": "Some of these results are doubtful; see the notes after them.", "values": {"magnetic_order": "antiferromagnetic", "kind_of_order_is_decided_in_this_method": true, "net_moment_μB_per_formula_unit": 0.0, "site_moments_μB": {"Mn": [3.66, -3.66], "Ga": [0.05, -0.05]}, "with_spin_orbit": {"sizes_of_spin_moments_μB": {"Mn": 3.65}}, "without_it_on_the_same_k_points": {"sizes_of_spin_moments_μB": {"Mn": 3.66}}, "list_of_orders_from_another_structure_or_filling": [{"order": "parallel spins", "energy_meV_per_magnetic_atom": 0}, {"order": "the ground state's order (spins opposed in 2/3 of the Mn–Mn pairs at 4.21 Å and none at 5.95 Å)", "energy_meV_per_magnetic_atom": 108}, {"order": "spins opposed in 1/3 of the Mn–Mn pairs at 4.21 Å and 1/3 at 5.95 Å", "energy_meV_per_magnetic_atom": 132}, {"order": "spins opposed in 2/3 of the Mn–Mn pairs at 4.21 Å and 1/3 at 5.95 Å", "energy_meV_per_magnetic_atom": 137}]}, "structure": {"cell": {"a": 3.928, "c": 6.736}, "sites": [["Mn", "2a", 0, 0, 0], ["Ni", "2c", 0, 0.5, 0.25], ["Ir", "2d", 0, 0.5, 0.75], ["Ga", "2b", 0, 0, 0.5]], "relaxed_in": "r²SCAN", "starting_structure": "a calculated one from the Alexandria database"}, "ground_state": {"method": "r²SCAN", "program": "dft", "energy_above_hull_meV_per_atom": 0}, "notes_on_the_results": {"notes": ["By their coarse meshes of k-points, the list's energies can be several meV off.", "The runs in the list of orders had another structure, spin state or filling of the orbitals than the ground state, so their energies don't measure the coupling of its spins.", "The crystal's relaxation began in space group F-43m with 4 atoms in the primitive cell, and didn't keep that symmetry.", "Spins are parallel out to 3.93 Å, and opposed in all of the Mn–Mn pairs at 4.37 Å and in none at 5.56 Å. The spins form alternating (001) layers, 3.4 Å apart. In the usual cubic axes of the undistorted crystal, they are (100) layers.", "This is the lowest state found from six collinear starts. The list's distances and energies, per Mn, are from rougher runs with fewer k-points, on the structure relaxed from parallel spins. With the two compared states relaxed and with the full k-points, this state lies 41 meV per Mn below parallel spins. The list leaves out further states, from +153 up.", "This order ends lower than in the list, after a relaxation that strains the crystal by up to 12.4%."]}}